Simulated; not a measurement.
{"formula": "Cs3GeAsSe5", "space_group": "P2_1/c", "property": "electric field gradients and quadrupole couplings", "method": {"name": "r²SCAN+rVV10", "program": "dft", "known_error": "In our tests on 74 crystals, 83 quadrupole couplings of various elements lay typically 10% from the measured ones, and within 25% four times in five, though small ones can be far off."}, "notes": ["The gradients are for atoms at rest. Vzz is the tensor's principal value of largest size. A coupling is the size of eQVzz/h, for the isotope's tabulated quadrupole moment Q (Stone, IAEA, INDC(NDS)-0833, 2021). A site's number counts its element's sites in the structure's order.", "The remaining notes are on the crystal's structure and ground state.", "The gap in r²SCAN+rVV10 is typically 20 to 30% too narrow, by our tests."], "caution": "Some of these results are doubtful; see the notes after them.", "values": {"sites": {"Cs1": {"Vzz_1e21_V_per_m2": -7.01, "asymmetry": 0.45, "isotope": "133Cs", "quadrupole_coupling_size_MHz": 0.582, "highest_NQR_line_MHz": 0.122}, "Cs2": {"Vzz_1e21_V_per_m2": 6.8, "asymmetry": 0.12, "isotope": "133Cs", "quadrupole_coupling_size_MHz": 0.564, "highest_NQR_line_MHz": 0.121}, "Cs3": {"Vzz_1e21_V_per_m2": -6.63, "asymmetry": 0.95, "isotope": "133Cs", "quadrupole_coupling_size_MHz": 0.55, "highest_NQR_line_MHz": 0.106}, "Ge": {"Vzz_1e21_V_per_m2": -9.0, "asymmetry": 0.59, "isotope": "73Ge", "quadrupole_coupling_size_MHz": 42.7, "highest_NQR_line_MHz": 6.9}, "As": {"Vzz_1e21_V_per_m2": -19.2, "asymmetry": 0.39, "Vzz_axis": "at 35° to its shortest bond (to Se)", "isotope": "75As", "quadrupole_coupling_size_MHz": 145, "highest_NQR_line_MHz": 74.2}, "Se1": {"Vzz_1e21_V_per_m2": 42.4, "asymmetry": 0.14}, "Se2": {"Vzz_1e21_V_per_m2": 40.5, "asymmetry": 0.14}, "Se3": {"Vzz_1e21_V_per_m2": -37.0, "asymmetry": 0.45}, "Se4": {"Vzz_1e21_V_per_m2": -33.6, "asymmetry": 0.62}, "Se5": {"Vzz_1e21_V_per_m2": 36.3, "asymmetry": 0.17}}}, "structure": {"cell": {"a": 7.505, "b": 9.665, "c": 19.878, "beta": 103.14}, "sites": [["Cs", "4e", 0.0911, 0.1905, 0.4583], ["Cs", "4e", 0.1644, 0.0571, 0.2402], ["Cs", "4e", 0.3878, 0.7117, 0.4141], ["Ge", "4e", 0.4182, 0.71, 0.6281], ["As", "4e", 0.3316, 0.0459, 0.7024], ["Se", "4e", 0.0572, 0.1259, 0.6361], ["Se", "4e", 0.2378, 0.539, 0.5671], ["Se", "4e", 0.2829, 0.1149, 0.8183], ["Se", "4e", 0.2896, 0.7032, 0.223], ["Se", "4e", 0.4654, 0.5901, 0.0711]], "relaxed_in": "r²SCAN+rVV10", "starting_structure": "a calculated one from the Materials Project"}, "ground_state": {"method": "r²SCAN+rVV10", "program": "dft", "energy_above_hull_meV_per_atom": 0, "magnetic_order": "none"}, "notes_on_the_results": {"notes": ["By Löwdin's projections, As's p orbital along the axis of Vzz holds 1.10 electrons, and the two across it 0.86 each on average. These counts move charge from anions to cations, so they compare only between sites with like neighbours, and to about 0.03 electron. In our tests such counts followed large changes of a gradient, but not always those of about 10%.", "Where the asymmetry is near 1, Vzz's sign and axis say little."]}, "run_times": {"this_property": ["r²SCAN+rVV10 single point with electric field gradients (40 atoms, 30 k-points): 28 s on 16 vCPUs (AMD EPYC).", "r²SCAN+rVV10 single point (40 atoms, 30 k-points): 1.7 min on 16 vCPUs (Intel Xeon).", "Together these used 35 vCPU-minutes."]}}